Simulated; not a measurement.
{"formula": "Co3Ga", "space_group": "Fm-3m", "property": "magnetic moments under pressure", "method": {"name": "r²SCAN, from cells of slightly less and more volume with the shape and atoms relaxed, at 0 K", "program": "dft", "known_error": "In our tests of r²SCAN on three strongly magnetic metals, the net moment's fall with pressure was within 12% of the measured one in two of them, but three times too small in YFe₂, and in 29 crystals whose d ln m/d ln V was 1 or more, another meta-GGA found no magnetic order in half, and typically differed by a factor of two in the rest."}, "notes": ["The remaining notes are on the crystal's structure and ground state.", "r²SCAN puts the magnetic metals Cr, Fe and Co too low in energy beside many of their compounds, so one that has been made can seem unstable, most of all where that element is among its competing phases.", "r²SCAN can give a metal moments that are too large, or that the real one lacks, and can choose the wrong order."], "caution": "Some of these results are doubtful; see the notes after them.", "values": {"log_moment_slope_with_log_volume": 0.69, "hydrostatic_bulk_modulus_GPa": 183}, "structure": {"cell": {"a": 5.674}, "sites": [["Co", "4a", 0, 0, 0], ["Co", "8c", 0.25, 0.25, 0.25], ["Ga", "4b", 0.5, 0.5, 0.5]], "relaxed_in": "r²SCAN", "starting_structure": "a calculated one from the Alexandria database"}, "ground_state": {"method": "r²SCAN", "program": "dft", "energy_above_hull_meV_per_atom": 11, "magnetic_order": "ferromagnetic"}, "notes_on_the_results": {"notes": ["With 2% less and more volume (steps of 0.02 in ln V), and the shape and atoms relaxed, in the same magnetic order, the pressure changes by +3.81 and −3.50 GPa, which is a bulk modulus of 183 GPa.", "The integral of the spin density's size, which is 1.43 μB per atom, changes by −1.48% when squeezed and by +1.29% when stretched, so d ln m/d ln V is 0.69. The net moment changes by −0.083 and +0.071 μB per formula unit.", "Its elastic constants didn't settle whether the structure is mechanically stable, and these results are for it with its symmetry kept.", "The remaining notes are on the crystal's structure and ground state.", "Learned potentials relaxed some other structures of this formula and put them higher, and DFT didn't calculate them, so one may still be lower."]}, "run_times": {"this_property": ["r²SCAN relaxation in a fixed cell, 3 runs (4 atoms, 17×17×17 k-mesh, spin-polarised, 1 step): 6 to 8 s each on 16 vCPUs (AMD EPYC), summing to 21 s."]}}